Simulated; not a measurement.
{"material": "amorphous SiO₂/largely crystalline HfO₂ with an oxide layer of 50% Ga and 50% Yb", "family": "dipole layers between amorphous silica and largely crystalline hafnia", "design": {"dopant": "Ga", "codopant": "Yb", "share": 50}, "added_cations_1e14_per_cm2": {"Ga": 3.63, "Yb": 3.63}, "method": "Learned potentials made this structure. NEP89 quenched the two films, and PET-MAD relaxed them, and then, with every mass set to 25 u, melted the middle of the stack at 5000 K, held it at 3200 K for 4.5 ps, cooled it to 1400 K in 9 ps and then to 100 K, and relaxed it. r²SCAN in VASP at 420 eV (PAW, Γ point, dipole correction) then relaxed it for up to 12 steps, towards 0.12 eV/Å. Atoms tagged 0 stayed where the potentials put them, and those tagged 2 moved as one body. A threshold shift is the vacuum step of a blank, which is the same stack with a layer of HfO₂, less this stack's. The learned potential is poor for open 4f shells, so it melted Lu in place of Yb, and only the DFT relaxation tells the two apart. There Yb is trivalent, with its 4f electrons held in the core, so their levels are left out of the gap. Our DFT code has no PAW file of Eu, Gd or Yb with 4f in the core, so VASP calculated these cells. The undoped ones are our DFT code's.", "check_against_measurements": "This method missed its check: for six elements, differences between mean shifts were 0.32 V off, where 0.25 was allowed and predicting no change gives 0.44. That supports a large change's direction, and not its size. The other quantities are unchecked. No measured shift was compared for Ga. No measured shift was compared for Yb.", "limits": "There is no silicon channel, gate metal or fixed charge, and the layer was put at the interface by hand. The potentials have no explicit long-range electrostatics. PET-MAD's energies favour large dipoles more than r²SCAN's do, so it probably exaggerates differences between layers. The slab's free faces can set its gap. The melt's height is fixed by an assumed volume for each oxide, which the added thickness mostly repeats.", "note": "This is one small glass. Its step scatters from glass to glass by 0.6 to 1.2 V, depending on the layer, so only the mean of many is a prediction. A state's shares are of its weight inside VASP's PAW spheres, and another division would give other shares.", "zero_of_the_shifts": "The blank only adds HfO₂ to HfO₂, which should shift nothing, yet its vacuum step lies 0.26 ± 0.05 V from that of the stack with no layer, for an unknown cause. So the zero of these shifts is unsure by about that much, and those from the blank were mostly more negative than the measured ones.", "threshold_shift_of_all_cells_V": {"mean": 0.029, "standard_error": 0.077, "cells": 128, "mean_from_the_stack_with_no_layer": 0.294}, "r2SCAN": {"vacuum_step_hafnia_less_silica_eV": -1.927, "slab_gap_eV": 3.743, "highest_filled_state_shares": {"Si": 0.0, "O": 0.91, "Hf": 0.0, "Ga": 0.0, "Yb": 0.08}, "lowest_empty_state_shares": {"Si": 0.0, "O": 0.15, "Hf": 0.84, "Ga": 0.0, "Yb": 0.0}, "threshold_shift_V": 0.387, "largest_force_left_eV_per_angstrom": 0.114, "dopants": {"Ga": {"effective_coordination_number": 3.96, "oxygen_bond_angstrom": 1.868, "share_of_its_oxygens_on_Si": 0.53, "share_of_its_oxygens_on_Hf": 0.4}, "Yb": {"effective_coordination_number": 4.83, "oxygen_bond_angstrom": 2.184, "share_of_its_oxygens_on_Si": 0.7, "share_of_its_oxygens_on_Hf": 0.25}}, "Si_O_Si_bridges": 37, "oxygens_on_one_Si": 22, "O_O_bonds": 0}, "structure_from_the_learned_potentials": {"cell_angstrom": [10.5, 10.5, 30.0], "elements": "Si O Si O O O O Si Si Si O Si Si O O O O O Si O O O Si Si O O Si O O Si Si O Si O O O O O Si O O Si O O O O O Si Si O O O O Si Si O O O O O O Si Si O O O O Si O Si O O O Hf Hf O Hf Hf O Hf Hf O O O O O O O O O Hf Hf Hf O O O O O O O Hf Hf Hf Hf O O O O Hf O O O Hf O O Hf O O O O O Hf O O O O O Hf O O O O Hf O Hf Hf Hf Hf O O O O O Hf Ga Ga O Yb O O Ga O O O Yb Ga O O O Yb O Yb O O", "tags": "11111001000011011001110101010110000100111000010100101100000111001011101122211121121121111122211112121112121211111212221211212212111211111211122111111111111111111111", "positions_angstrom": [[7.503, 6.478, 10.369], [0.225, 8.286, 10.928], [4.196, 8.094, 11.638], [3.092, 3.752, 14.654], [7.154, 0.18, 10.294], [4.228, 0.771, 6.444], [3.615, 0.023, 8.799], [10.449, 6.743, 10.56], [8.544, 1.323, 6.56], [1.654, 8.799, 7.064], [7.317, 7.693, 6.541], [6.32, 3.353, 6.596], [7.45, 2.736, 14.472], [6.77, 3.027, 10.702], [10.498, 6.438, 8.985], [10.257, 6.575, 16.196], [6.559, 5.715, 11.388], [3.289, 8.769, 6.895], [4.272, 9.977, 7.414], [7.392, 8.068, 10.586], [2.841, 8.839, 11.978], [7.585, 9.806, 12.7], [1.027, 1.058, 6.275], [5.603, 3.174, 9.534], [3.034, 5.487, 8.461], [0.35, 4.844, 14.324], [7.544, 6.204, 7.184], [8.988, 6.164, 10.922], [8.376, 9.32, 8.424], [0.95, 5.637, 15.6], [5.843, 7.114, 16.831], [3.107, 3.1, 7.57], [0.102, 6.146, 7.406], [7.594, 2.522, 6.011], [7.888, 10.376, 6.144], [8.712, 2.337, 15.382], [9.104, 5.886, 6.877], [1.35, 9.315, 8.606], [1.748, 4.361, 10.987], [9.669, 0.097, 10.42], [0.94, 5.726, 11.331], [2.081, 4.222, 8.105], [1.308, 1.248, 7.881], [0.946, 4.78, 7.098], [2.177, 1.953, 5.497], [1.497, 3.215, 12.096], [8.712, 1.345, 8.204], [6.939, 9.366, 11.3], [7.343, 9.203, 7.144], [6.665, 4.953, 6.604], [5.107, 4.055, 13.125], [1.139, 9.95, 6.017], [2.206, 9.351, 15.62], [3.985, 5.648, 9.786], [8.544, 0.18, 9.328], [5.803, 9.532, 7.536], [6.145, 2.661, 8.074], [0.892, 7.412, 6.756], [7.179, 6.339, 8.763], [7.688, 4.294, 13.93], [1.405, 3.755, 9.519], [0.426, 9.902, 11.19], [2.012, 0.276, 8.992], [4.918, 3.121, 5.759], [3.282, 4.883, 11.045], [10.025, 1.533, 5.915], [1.641, 0.363, 10.543], [7.595, 9.127, 14.209], [4.474, 2.227, 10.169], [3.613, 2.255, 6.27], [5.226, 4.73, 9.341], [0.494, 10.234, 12.737], [2.08, 9.647, 22.654], [9.086, 7.976, 23.784], [0.347, 5.539, 22.176], [0.609, 6.184, 20.171], [9.122, 2.611, 21.532], [5.73, 0.529, 16.407], [9.095, 4.549, 22.681], [1.902, 0.559, 16.638], [5.513, 7.574, 19.992], [7.337, 6.73, 23.912], [4.488, 8.002, 16.817], [7.32, 1.179, 21.386], [5.584, 1.583, 23.358], [8.873, 9.558, 15.136], [5.85, 6.013, 15.643], [1.533, 1.365, 14.842], [0.389, 8.913, 20.352], [7.193, 9.02, 20.003], [3.827, 0.248, 23.191], [7.328, 0.247, 23.203], [5.583, 7.984, 23.778], [7.208, 2.81, 18.375], [3.838, 3.614, 21.151], [3.785, 1.097, 17.01], [3.922, 8.974, 20.037], [3.838, 9.17, 24.494], [6.258, 9.827, 14.977], [9.087, 1.579, 23.374], [0.344, 0.33, 19.395], [1.353, 3.151, 14.014], [3.785, 0.442, 19.326], [3.847, 5.542, 22.174], [8.14, 4.604, 16.851], [2.086, 1.583, 23.356], [0.185, 1.27, 17.469], [2.075, 7.077, 21.977], [8.949, 2.541, 17.398], [3.767, 1.004, 21.372], [5.389, 1.752, 19.742], [7.275, 7.899, 16.743], [2.105, 2.597, 21.537], [5.597, 4.556, 22.671], [9.078, 1.476, 19.526], [0.326, 0.245, 23.201], [5.577, 7.076, 21.972], [3.836, 6.728, 23.915], [9.558, 4.056, 18.828], [0.332, 9.165, 24.503], [2.058, 1.632, 19.624], [7.082, 0.745, 19.328], [7.326, 9.168, 24.503], [7.262, 6.301, 20.33], [2.096, 4.553, 22.673], [0.337, 6.725, 23.921], [7.357, 3.726, 20.917], [7.352, 5.54, 22.174], [0.353, 3.577, 21.202], [5.539, 10.254, 18.278], [1.127, 4.549, 16.816], [5.585, 9.648, 22.642], [7.596, 4.844, 18.76], [1.842, 7.134, 18.089], [0.174, 5.682, 18.227], [8.967, 8.009, 20.012], [5.575, 2.666, 21.598], [2.082, 7.979, 23.783], [2.055, 9.912, 18.419], [7.666, 0.594, 17.242], [0.264, 1.058, 21.37], [9.089, 7.072, 21.976], [9.08, 9.643, 22.657], [2.129, 7.806, 20.001], [2.677, 7.829, 16.572], [8.487, 9.354, 16.881], [4.619, 7.233, 12.912], [2.379, 10.143, 13.52], [2.363, 6.449, 15.3], [4.242, 7.193, 10.239], [4.53, 2.664, 14.163], [9.435, 9.369, 18.436], [6.009, 2.386, 15.398], [5.914, 6.342, 18.299], [8.205, 6.024, 15.207], [6.739, 4.126, 12.228], [7.001, 2.058, 13.082], [4.063, 1.129, 13.32], [5.304, 9.398, 11.452], [4.301, 5.734, 14.208], [8.935, 6.625, 18.583], [5.528, 1.27, 11.653], [7.599, 7.556, 13.964], [3.823, 6.406, 20.266]]}, "structure_after_r2SCAN": {"cell_angstrom": [10.5, 10.5, 30.0], "elements": "Si O Si O O O O Si Si Si O Si Si O O O O O Si O O O Si Si O O Si O O Si Si O Si O O O O O Si O O Si O O O O O Si Si O O O O Si Si O O O O O O Si Si O O O O Si O Si O O O Hf Hf O Hf Hf O Hf Hf O O O O O O O O O Hf Hf Hf O O O O O O O Hf Hf Hf Hf O O O O Hf O O O Hf O O Hf O O O O O Hf O O O O O Hf O O O O Hf O Hf Hf Hf Hf O O O O O Hf Ga Ga O Yb O O Ga O O O Yb Ga O O O Yb O Yb O O", "tags": "11111001000011011001110101010110000100111000010100101100000111001011101122211121121121111122211112121112121211111212221211212212111211111211122111111111111111111111", "positions_angstrom": [[7.492, 6.487, 10.369], [0.184, 8.278, 10.941], [4.117, 8.114, 11.618], [2.9, 3.735, 14.613], [7.137, 0.177, 10.288], [4.228, 0.771, 6.444], [3.615, 0.023, 8.799], [10.424, 6.734, 10.558], [8.544, 1.323, 6.56], [1.654, 8.799, 7.064], [7.317, 7.693, 6.541], [6.32, 3.353, 6.596], [7.235, 2.761, 14.526], [6.719, 3.042, 10.739], [10.498, 6.438, 8.985], [9.99, 6.456, 16.211], [6.505, 5.781, 11.396], [3.289, 8.769, 6.895], [4.272, 9.977, 7.414], [7.45, 8.082, 10.615], [2.783, 8.927, 11.908], [7.434, 9.856, 12.737], [1.027, 1.058, 6.275], [5.591, 3.177, 9.53], [3.034, 5.487, 8.461], [0.201, 4.7, 14.366], [7.544, 6.204, 7.184], [8.97, 6.12, 10.911], [8.376, 9.32, 8.424], [0.72, 5.532, 15.649], [5.561, 7.106, 16.86], [3.107, 3.1, 7.57], [0.102, 6.146, 7.406], [7.594, 2.522, 6.011], [7.888, 10.376, 6.144], [8.482, 2.343, 15.446], [9.104, 5.886, 6.877], [1.35, 9.315, 8.606], [1.716, 4.36, 10.975], [9.653, 0.097, 10.432], [0.924, 5.732, 11.342], [2.081, 4.222, 8.105], [1.308, 1.248, 7.881], [0.946, 4.78, 7.098], [2.177, 1.953, 5.497], [1.428, 3.212, 12.071], [8.712, 1.345, 8.204], [6.908, 9.366, 11.296], [7.343, 9.203, 7.144], [6.665, 4.953, 6.604], [4.966, 4.124, 13.133], [1.139, 9.95, 6.017], [1.976, 9.322, 15.655], [3.971, 5.648, 9.788], [8.544, 0.18, 9.328], [5.803, 9.532, 7.536], [6.145, 2.661, 8.074], [0.892, 7.412, 6.756], [7.179, 6.339, 8.763], [7.505, 4.313, 13.979], [1.383, 3.761, 9.507], [0.419, 9.895, 11.18], [2.012, 0.276, 8.992], [4.918, 3.121, 5.759], [3.256, 4.871, 11.039], [10.025, 1.533, 5.915], [1.61, 0.382, 10.533], [7.376, 9.187, 14.247], [4.448, 2.233, 10.147], [3.613, 2.255, 6.27], [5.222, 4.738, 9.351], [0.458, 10.236, 12.733], [1.79, 9.6, 22.661], [8.796, 7.929, 23.791], [0.057, 5.492, 22.183], [0.356, 6.112, 20.197], [8.835, 2.566, 21.552], [5.455, 0.576, 16.442], [8.806, 4.503, 22.688], [1.621, 0.523, 16.662], [5.221, 7.528, 20.011], [7.047, 6.684, 23.919], [4.207, 7.992, 16.889], [7.038, 1.134, 21.412], [5.294, 1.537, 23.366], [8.639, 9.602, 15.202], [5.577, 6.042, 15.64], [1.4, 1.324, 14.858], [0.105, 8.863, 20.376], [6.875, 8.952, 20.042], [3.537, 0.202, 23.198], [7.038, 0.201, 23.21], [5.294, 7.938, 23.785], [6.93, 2.786, 18.441], [3.548, 3.558, 21.204], [3.498, 1.065, 17.041], [3.631, 8.924, 20.021], [3.549, 9.124, 24.501], [6.033, 9.887, 15.018], [8.797, 1.533, 23.381], [0.055, 0.295, 19.42], [1.204, 3.066, 13.96], [3.499, 0.407, 19.344], [3.557, 5.496, 22.181], [7.804, 4.596, 16.879], [1.796, 1.537, 23.363], [-0.102, 1.235, 17.494], [1.785, 7.03, 21.984], [8.679, 2.504, 17.452], [3.453, 0.936, 21.386], [5.089, 1.724, 19.805], [6.989, 7.899, 16.798], [1.813, 2.548, 21.556], [5.307, 4.51, 22.678], [8.801, 1.459, 19.561], [0.036, 0.199, 23.208], [5.287, 7.029, 21.979], [3.546, 6.682, 23.922], [9.258, 4.034, 18.831], [0.042, 9.119, 24.51], [1.77, 1.606, 19.653], [6.788, 0.755, 19.36], [7.036, 9.122, 24.51], [6.965, 6.242, 20.346], [1.806, 4.507, 22.68], [0.047, 6.678, 23.928], [7.067, 3.669, 20.98], [7.062, 5.494, 22.181], [0.06, 3.526, 21.232], [5.271, 10.282, 18.308], [0.905, 4.507, 16.915], [5.296, 9.602, 22.649], [7.296, 4.817, 18.76], [1.526, 7.124, 18.125], [-0.104, 5.64, 18.27], [8.664, 7.986, 20.038], [5.291, 2.634, 21.637], [1.793, 7.932, 23.79], [1.754, 9.902, 18.453], [7.377, 0.619, 17.276], [-0.022, 1.006, 21.388], [8.8, 7.026, 21.983], [8.79, 9.596, 22.664], [1.839, 7.765, 20.031], [2.395, 7.789, 16.612], [8.181, 9.366, 16.93], [4.423, 7.255, 12.934], [2.313, 10.118, 13.55], [2.109, 6.392, 15.353], [4.197, 7.197, 10.239], [4.376, 2.69, 14.109], [9.105, 9.382, 18.511], [5.788, 2.412, 15.441], [5.641, 6.306, 18.312], [7.917, 6.048, 15.257], [6.607, 4.183, 12.233], [6.791, 2.069, 13.144], [3.932, 1.132, 13.285], [5.27, 9.357, 11.418], [4.035, 5.739, 14.194], [8.677, 6.612, 18.626], [5.449, 1.233, 11.638], [7.366, 7.612, 14.022], [3.538, 6.357, 20.288]]}, "run_times": ["melt and quench of 2 cells with the learned potential PET-MAD, 64 runs (164 atoms): 2,583 to 5,877 s each on 4 vCPUs (AMD EPYC, Intel Xeon).", "r²SCAN relaxation in VASP, 128 runs (164 atoms): 961 to 6,635 s each on 16 vCPUs (AMD EPYC, Intel Xeon).", "HSE06 single point in VASP, 4 runs (164 atoms): 1,147 to 1,885 s each on 16 vCPUs (AMD EPYC, Intel Xeon)."]}